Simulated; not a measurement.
{"formula": "Tl3TbEr2Se6", "space_group": "C2/m", "property": "relaxed structure and formation energy", "method": {"name": "r²SCAN+rVV10", "program": "our DFT code"}, "notes": ["A learned potential took the relaxation's first steps, and DFT finished it. No distortion of lower symmetry was looked for, except any that an order of spins or orbitals brings, so the crystal may be unstable against one.", "The values with spin–orbit coupling rest on a further run, with no atom moved. All the others leave it out. In our tests on six compounds, our DFT code and VASP differed by 0.01 eV per atom on average in the coupling's effect on the formation energy.", "The hull is built from a list of measured and predicted phases of these elements, in the same method. Most of those were relaxed by a learned potential and then loosely by DFT, which in a few left the potential's cell as it was.", "A label such as Tl1 counts that element's sites, in the structure's order.", "Our list of phases has no other structure of this formula, so none was compared.", "Tb and Er are calculated as trivalent, with their 4f electrons held in the core, so those moments and levels are left out. Their PAW files are pslibrary's, regenerated with an added f projector that was set by agreement with VASP.", "Holding 4f in the core leaves false steps in formation energy from one lanthanide to the next. The energy above the hull mostly cancels these steps. A frozen 4f shell overstates the lanthanides' contraction. In our r²SCAN tests against measured cells, insulators' volumes were typically 2% too large with Pr or Nd and 1 to 2% too small with Dy to Tm, against 0.5% too large with Y, La or Lu.", "The gap in r²SCAN+rVV10 is typically 20 to 30% too narrow, by our tests.", "With spin–orbit coupling a gap in r²SCAN+rVV10 is usually too narrow, so it needn't be nearer the real one than the gap without.", "Its values with spin–orbit coupling are our DFT code's without it, plus the changes that VASP finds in r²SCAN, since our DFT code can't add it with our PAW files that hold 4f electrons in the core."], "values": {"formation_energy_eV_per_atom": -1.603, "energy_above_hull_meV_per_atom": 0, "band_gap_eV": 1.41, "gap_is_direct": false, "least_direct_gap_eV": 1.87, "density_g_per_cm3": 7.77, "volume_Å3_per_atom": 28.15, "magnetic_order_without_4f_moments": "none", "formation_energy_with_spin_orbit_eV_per_atom": -1.569, "band_gap_with_spin_orbit_eV": 1.3, "least_direct_gap_with_spin_orbit_eV": 1.64, "dimensions_of_bonding": 3, "is_polar": false, "nearest_neighbours_Å": {"Er–Se": 2.84, "Tb–Se": 2.87, "Tl–Se": 3.27}, "neighbours": {"Tl1": "6 Se (2 at 3.27 and 4 at 3.29 Å) [TlSe₆ octahedron, angles 77 to 103°]", "Tl2": "6 Se (2 at 3.27 and 4 at 3.29 Å) [TlSe₆ octahedron, angles 77 to 103°]", "Tb": "6 Se at 2.87 Å [TbSe₆ octahedron]", "Er": "6 Se at 2.84 Å [ErSe₆ octahedron]", "Se1": "2 Er at 2.84 Å, 1 Tb at 2.87 Å and 3 Tl (1 at 3.27 and 2 at 3.29 Å)", "Se2": "2 Er at 2.84 Å, 1 Tb at 2.87 Å and 3 Tl (1 at 3.27 and 2 at 3.29 Å)"}, "lowest_mixture_of_other_formulas": [{"formula": "TlErSe2", "space_group": "R-3m", "share_of_atoms": 0.667, "formation_energy_eV_per_atom": -1.601, "structure_is_from": "the Materials Project"}, {"formula": "TlTbSe2", "space_group": "R-3m", "share_of_atoms": 0.333, "formation_energy_eV_per_atom": -1.609, "structure_is_from": "the Materials Project"}], "energy_above_that_mixture_meV_per_atom": 0}, "structure": {"cell": {"a": 7.119, "b": 12.331, "c": 8.054, "beta": 107.13}, "sites": [["Tl", "2a", 0, 0, 0], ["Tl", "4g", 0, 0.3344, 0], ["Tb", "2d", 0, 0.5, 0.5], ["Er", "4h", 0, 0.1668, 0.5], ["Se", "4i", 0.2312, 0, 0.7041], ["Se", "8j", 0.2369, 0.3316, 0.7051]], "relaxed_in": "r²SCAN+rVV10", "before_relaxation": {"source": "a calculated one from the Alexandria database", "space_group": "C2/m", "cell": {"a": 7.223, "b": 12.51, "c": 8.141, "beta": 107.2}, "sites": [["Tl", "2a", 0, 0, 0], ["Tl", "4g", 0, 0.3342, 0], ["Tb", "2d", 0, 0.5, 0.5], ["Er", "4h", 0, 0.1667, 0.5], ["Se", "4i", 0.231, 0, 0.7026], ["Se", "8j", 0.2361, 0.3317, 0.7035]]}}, "notes_on_the_results": {"notes": ["Through its 6 Se, each Tl shares edges with 6 Tl, 2 Tb and 4 Er, and corners with 2 Tb and 4 Er. Through its 6 Se, Tb shares edges with 6 Tl and 6 Er, and corners with 6 Tl. Through its 6 Se, Er shares edges with 6 Tl, 3 Tb and 3 Er, and corners with 6 Tl.", "The formation energy is relative to hcp Tl, hcp Tb (taken without spin, though weak 5d moments would lower that metal by about 20 meV per atom in r²SCAN with 4f frozen), hcp Er (taken without spin, though weak 5d moments would lower that metal by about 20 meV per atom in r²SCAN with 4f frozen) and trigonal Se.", "No moments survive from a start with parallel spins.", "The band gap is indirect, from the zone-boundary point k = (0, 0, 0.5) to a point near k = (0.56, 0.31, −0.51). The least direct gap lies at the zone-boundary point k = (0, 0, 0.5). Here k is in the reciprocal axes of the conventional cell.", "In VASP's r²SCAN, the gap with spin–orbit coupling is 1.35 eV, against 1.47 eV without it. Its band edges weren't searched for again with spin–orbit coupling, so its gap with that may be too wide."], "on_the_method": {"known_error": "On compounds with a large volume per atom in our tests, it missed measured formation enthalpies by 0.06 eV per atom and volumes by 1.7% on average. Its competing phases and elements may have used any of our builds. Put on one zero, their energies agreed within 0.13 meV per atom in nine of ten, but about one magnetic run in fifty ended in another state."}}, "run_times": {"relaxation_and_ground_state": ["The learned potential PET-OMat, first guess at the structure, which DFT may not use (12 atoms): 12 s on 4 vCPUs (AMD EPYC).", "Our DFT code, r²SCAN+rVV10 single point (12 atoms, 30 k-points, spin-polarised): 27 s on 4 vCPUs (Intel Xeon).", "Our DFT code, r²SCAN+rVV10 relaxation, 2 runs (12 atoms): 12 s (30 k-points, 5 steps) and 18 s (108 k-points, 3 steps) on 16 vCPUs (Intel Xeon).", "Our DFT code, r²SCAN+rVV10 single point with band energies, 3 runs (12 atoms, 30 k-points): from 11 s (bands at 34 k-points) to 25 s (bands at 77 k-points) on 16 vCPUs (Intel Xeon), summing to 53 s.", "Our DFT code, r²SCAN+rVV10 single point with band energies (12 atoms, 30 k-points, bands at 17 k-points): 14 s on 4 vCPUs (Intel Xeon)."]}}